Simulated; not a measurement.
{"formula": "SiC", "space_group": "P6_3mc", "property": "a dopant's or impurity's charge states, levels and formation energy", "of": {"defect": "Gd on Si's site", "site": ["Si", "2a", 0, 0, 0]}, "series": ["Guests on Si's site in SiC (P6_3mc)", "Gd on Si's site in different crystals"], "results": {"r²SCAN": {"method": {"name": "r²SCAN supercell at one k-point, searched from several starting structures in PBEsol, corrected for its size, and set against HSE06's band edges, with the energies of the states that are stable or nearly so from a larger supercell of 184 atoms, with the 4f electrons of Gd held in the core, as many as Gd³⁺ has", "program": "VASP 6.6.1 for the supercells and the alignment of the band edges, and our DFT code for the host's permittivities, gap in HSE06 and competing phases, with our own scripts for the search, the relaxations and the size correction", "known_error": "As it's run here, 23 levels of single acceptors were 0.20 eV from measured ones on average, or 48% of their mean depth, and mostly too deep. It gave no value for 1 more, which may be the harder ones. The tests of the method as it's run here weren't blind: the calculation, and our rules for which values count, were refined after results on those cases had been seen, though nothing was fitted to them. With earlier builds and no larger supercell, a blind test missed our pass mark on 15 acceptors, whose depths were 0.20 eV from measured ones on average (75% of the mean depth), and mostly too large. Any level at which the 4f shell of Gd gains or loses an electron is missing, and so is any charge that needs one. Formation energies were checked only for 8 interstitial 3d metals in Si, and were 0.43 eV (16%) from measured ones on average, and mostly too low.", "formation_energies": "They are VASP's, all raised by 0.12 eV, which is our DFT code's difference from it on single points at a charge of −1, each with its own elements. That is because VASP's PAW files here are lighter."}, "values": {"host_band_gap_in_HSE06_eV": 3.14, "stable_charges": [1, 0, -1], "transition_levels": [{"charges": "+1/0", "above_valence_band_eV": 0.51, "below_conduction_band_eV": 2.62}, {"charges": "0/-1", "above_valence_band_eV": 1.0, "below_conduction_band_eV": 2.14}], "formation_energy_with_fermi_level_at_valence_band_top_eV": {"+1": 4.57, "0": 5.08, "-1": 6.09}, "formation_energy_with_fermi_level_in_mid_gap_eV": 4.52, "growth_for_these_energies": {"favours_the_defect": "most", "chemical_potentials_from_elements_at_0_K_eV": {"Gd": -1.19, "Si": -0.59}, "in_equilibrium_with": ["elemental C", "solid GdSi (structure by analogy)"]}, "unpaired_electrons_outside_4f_shells": {"+1": 2, "0": 1, "-1": 0}}, "bader_charges": {"method": "Bader's partition of r²SCAN's density in our DFT code, on VASP's structures and spins, in units of e. They are usually much smaller than formal charges.", "by_the_cell's_charge": {"+1": {"guest": 1.74, "atom_that_it_replaces": 2.9, "nearest_neighbours": [{"element": "C", "count": 4, "mean_charge": -2.55, "in_the_perfect_crystal": -2.89}]}, "0": {"guest": 1.69, "atom_that_it_replaces": 2.9, "nearest_neighbours": [{"element": "C", "count": 4, "mean_charge": -2.66, "in_the_perfect_crystal": -2.89}]}, "−1": {"guest": 1.68, "atom_that_it_replaces": 2.9, "nearest_neighbours": [{"element": "C", "count": 4, "mean_charge": -2.79, "in_the_perfect_crystal": -2.89}]}}}, "second_code": {"method": "Our DFT code repeated the stable states in r²SCAN as single points on VASP's structures and spins, with its own PAW files and its own energies of the elements. It then searched each for a lower electronic state, with the spin free and the atoms held. The structures, the band edges, any change in a larger supercell and any hydrogen-like estimate are taken from the first calculation, so those aren't checked.", "levels_above_valence_band": {"(+1/0)": {"VASP_eV": 0.51, "dft_eV": 0.49, "difference_as_percent_of_the_gap": -0.6}, "(0/−1)": {"VASP_eV": 1.0, "dft_eV": 0.98, "difference_as_percent_of_the_gap": -0.7}}, "formation_energy_from_the_elements_in_mid_gap": {"VASP_eV": 3.79, "dft_eV": 3.92, "difference_as_percent": 3.2}, "search_by_charge": {"+1": "It found no state more than 0.05 eV lower.", "0": "It found no state more than 0.05 eV lower.", "−1": "It found no state more than 0.05 eV lower."}}, "g0w0": {"method": "Our DFT code ran G₀W₀ from r²SCAN, without spin–orbit coupling, on the host's own cell, with a k-mesh of 6×6×2, and on the defect's closed shells, with the supercell's 96 sites and one k-point. A closed shell's quasiparticle gives the level with the atoms held, and our own code corrects that for the cell's size, taking its charge as a point. VASP's energy of the relaxation that follows is added where an electron leaves, and subtracted where one arrives. A level that takes several electrons at once is the mean of its steps. These levels weren't converged in the cell's size or checked against measurements, and a d or f level can depend strongly on the functional from which G₀W₀ starts.", "host's_gap_eV": 3.47, "levels": {"(0/−1)": {"r²SCAN's_level_as_percent_of_HSE06's_gap": 32, "G₀W₀'s_level_above_its_valence_band_eV": 0.91, "as_percent_of_its_gap": 26, "steps": [{"from_charge": -1, "to_charge": 0, "G₀W₀'s_level_with_the_atoms_held_eV": 0.67, "r²SCAN's_relaxation_energy_eV": 0.31, "change_in_a_larger_supercell_eV": -0.07}]}}}}, "HSE06": {"method": {"name": "HSE06 supercell at one k-point, with the atoms relaxed from where r²SCAN left them after a search in PBEsol, and corrected for its size, with r²SCAN's changes of energy in a larger supercell of 184 atoms, with the 4f electrons of Gd held in the core, as many as Gd³⁺ has", "program": "Our DFT code, after the semilocal runs in VASP 6.6.1, with our own scripts for the search, the relaxations and the size correction", "known_error": "As it's run here, 22 levels of single acceptors were 0.12 eV from measured ones on average, or 29% of their mean depth. It gave no value for 2 more, which may be the harder ones. The tests of the method as it's run here weren't blind: the calculation, and our rules for which values count, were refined after results on those cases had been seen, though nothing was fitted to them. Any level at which the 4f shell of Gd gains or loses an electron is missing, and so is any charge that needs one."}, "values": {"host_band_gap_eV": 3.14, "stable_charges": [1, 0, -1], "transition_levels": [{"charges": "+1/0", "above_valence_band_eV": 0.3, "below_conduction_band_eV": 2.84}, {"charges": "0/-1", "above_valence_band_eV": 0.8, "below_conduction_band_eV": 2.34}]}}, "DD-RSH-CAM": {"method": {"name": "DD-RSH-CAM supercell at one k-point, with the atoms relaxed from where r²SCAN left them after a search in PBEsol, and corrected for its size, with r²SCAN's changes of energy in a larger supercell of 184 atoms, with the 4f electrons of Gd held in the core, as many as Gd³⁺ has", "program": "Our DFT code, after the semilocal runs in VASP 6.6.1, with our own scripts for the search, the relaxations and the size correction", "known_error": "As it's run here, 20 levels of single acceptors were 0.53 eV from measured ones on average, or 122% of their mean depth, and mostly too deep. We count that as a miss. It gave no value for 4 more, which may be the harder ones. The tests of the method as it's run here weren't blind: the calculation, and our rules for which values count, were refined after results on those cases had been seen, though nothing was fitted to them. Any level at which the 4f shell of Gd gains or loses an electron is missing, and so is any charge that needs one."}, "values": {"host_band_gap_eV": 3.34, "stable_charges": [1, 0, -1], "transition_levels": [{"charges": "+1/0", "above_valence_band_eV": 0.47, "below_conduction_band_eV": 2.87}, {"charges": "0/-1", "above_valence_band_eV": 0.99, "below_conduction_band_eV": 2.35}], "capture_of_a_carrier": {"charge_before": 0, "captures": "electron", "zero_phonon_line_eV": 2.35, "relaxation_energy_eV": 0.5, "mean_phonon_energy_meV": 74, "huang_rhys_factor": 6.7, "classical_barrier_to_nonradiative_capture_eV": 1.74, "emission_peak_if_radiative_eV": 1.85, "emission_width_at_300_K_eV": 0.48}}}}, "formation_energy_from_the_elements_in_mid_gap": {"about": "The guest comes from its element at 0 K, and any atom that it replaces returns to its own, so no compound limits their chemical potentials. The Fermi level is in the middle of HSE06's gap, and each method has its own lowest charge there. The elements have r²SCAN's structures and magnetic orders in each method, but for weak moments and moves worth under 0.05 eV, and any change that r²SCAN found in a larger supercell is added in each. Unless it's noted otherwise, the r²SCAN and rev-vdW-DF2 values are VASP's, shifted by our DFT code's difference from it on single points in r²SCAN. The HSE06 value comes from the same code and supercells as its levels, with no dispersion forces. The rev-vdW-DF2 value comes from single points in VASP on r²SCAN's structures and spins, at each charge within 0.5 eV of the lowest in r²SCAN. HSE06's and rev-vdW-DF2's formation energies haven't been checked against measurements. The 4f electrons of Gd are held in the core, in the metal too, which may move all these values alike by some tenths of an eV.", "r²SCAN": {"program": "VASP, shifted towards our DFT code", "charge": -1, "energy_eV": 3.92}, "HSE06": {"program": "our DFT code", "charge": -1, "energy_eV": 4.0, "by_charge_with_fermi_level_at_valence_band_top_eV": {"+1": 4.46, "0": 4.77, "−1": 5.57}}, "rev-vdW-DF2": {"program": "VASP, shifted towards our DFT code", "charge": -1, "energy_eV": 4.01}, "agreement": {"on_the_sign": "they agree", "spread_eV": 0.09, "spread_as_percent_of_the_mean_size": 2}}, "explaining_quantities": {"about": "These are for the first supercell, and the charges that came out stable, except those whose energy is only an estimate. Each functional relaxes from the last one's structure, and stops once it's predicted to gain under 8 meV more (16 in r²SCAN, after its first step), so distances may be a few hundredths of an Å off its own minimum, or still the last one's. One k-point can split bonds that should be equal, by as much as 6% for a soft centre in a narrow gap, and so a splitting of that size doesn't show a real distortion. A guest's move off its site may be false too. Orbitals are Kohn–Sham ones at the supercell's one k-point, which misses the band edges, and count from that functional's own valence-band top with no correction for the cell's charge, so they aren't transition levels. The nearest atoms needn't all be bonded.", "host_band_edges_on_r²SCAN's_structure_with_the_mean_potentials_aligned": {"r²SCAN": {"valence_band_top_eV": 0.0, "conduction_band_bottom_eV": 2.61}, "HSE06": {"valence_band_top_eV": -0.48, "conduction_band_bottom_eV": 2.66}}, "host_static_permittivity_in_r²SCAN_principal_values": [9.8, 9.8, 10.4], "r²SCAN": {"moments_and_shares": "within VASP's atomic spheres", "nearest_atoms_of_the_replaced_atom_Å": {"C": [1.88, 1.88, 1.88, 1.89]}, "by_charge": {"+1": {"nearest_atoms_Å": {"C": [2.23, 2.24, 2.26, 2.29]}, "guest_off_its_site_Å": 0.2, "largest_move_of_a_host_atom_Å": 0.44, "the_cell's_moment_μB": 2, "moment_on_the_guest_μB": 0.38, "highest_filled_orbital": {"eV": -0.15, "percent_on_the_guest": 27}, "lowest_empty_orbital": {"eV": 0.32, "percent_on_the_guest": 32}}, "0": {"no_atom_moved_in_this_functional": true, "nearest_atoms_Å": {"C": [2.22, 2.22, 2.24, 2.27]}, "guest_off_its_site_Å": 0.22, "largest_move_of_a_host_atom_Å": 0.45, "the_cell's_moment_μB": 1, "moment_on_the_guest_μB": 0.19, "highest_filled_orbital": {"eV": 0.07, "percent_on_the_guest": 33}, "lowest_empty_orbital": {"eV": 0.62, "percent_on_the_guest": 32}}, "-1": {"nearest_atoms_Å": {"C": [2.23, 2.23, 2.23, 2.26]}, "guest_off_its_site_Å": 0.05, "largest_move_of_a_host_atom_Å": 0.37, "the_cell's_moment_μB": 0, "highest_filled_orbital": {"eV": 0.32, "percent_on_the_guest": 30}, "lowest_empty_orbital": {"eV": 3.01, "percent_on_the_guest": 3}}}}, "HSE06": {"moments_and_shares": "Hirshfeld's and Voronoi's, in our DFT code", "nearest_atoms_of_the_replaced_atom_Å": {"C": [1.88, 1.88, 1.88, 1.89]}, "by_charge": {"+1": {"nearest_atoms_Å": {"C": [2.24, 2.25, 2.25, 2.28]}, "guest_off_its_site_Å": 0.24, "largest_move_of_a_host_atom_Å": 0.5, "the_cell's_moment_μB": 0, "highest_filled_orbital": {"eV": -0.22, "percent_on_the_guest": 6}, "lowest_empty_orbital": {"eV": 1.06, "percent_on_the_guest": 11}}, "0": {"nearest_atoms_Å": {"C": [2.23, 2.23, 2.27, 2.27]}, "guest_off_its_site_Å": 0.18, "largest_move_of_a_host_atom_Å": 0.54, "the_cell's_moment_μB": 1, "moment_on_the_guest_μB": 0.12, "highest_filled_orbital": {"eV": 0.07, "percent_on_the_guest": 8}, "lowest_empty_orbital": {"eV": 1.36, "percent_on_the_guest": 10}}, "-1": {"nearest_atoms_Å": {"C": [2.23, 2.23, 2.23, 2.27]}, "guest_off_its_site_Å": 0.07, "largest_move_of_a_host_atom_Å": 0.37, "the_cell's_moment_μB": 0, "highest_filled_orbital": {"eV": 0.28, "percent_on_the_guest": 9}, "lowest_empty_orbital": {"eV": 3.54, "percent_on_the_guest": 1}}}}, "DD-RSH-CAM": {"moments_and_shares": "Hirshfeld's and Voronoi's, in our DFT code", "nearest_atoms_of_the_replaced_atom_Å": {"C": [1.88, 1.88, 1.88, 1.89]}, "by_charge": {"+1": {"nearest_atoms_Å": {"C": [2.25, 2.26, 2.26, 2.28]}, "guest_off_its_site_Å": 0.24, "largest_move_of_a_host_atom_Å": 0.5, "the_cell's_moment_μB": 0, "highest_filled_orbital": {"eV": -0.22, "percent_on_the_guest": 6}, "lowest_empty_orbital": {"eV": 1.39, "percent_on_the_guest": 11}}, "0": {"nearest_atoms_Å": {"C": [2.23, 2.23, 2.26, 2.26]}, "guest_off_its_site_Å": 0.18, "largest_move_of_a_host_atom_Å": 0.55, "the_cell's_moment_μB": 1, "moment_on_the_guest_μB": 0.12, "highest_filled_orbital": {"eV": -0.02, "percent_on_the_guest": 9}, "lowest_empty_orbital": {"eV": 1.68, "percent_on_the_guest": 11}}, "-1": {"nearest_atoms_Å": {"C": [2.24, 2.24, 2.24, 2.27]}, "guest_off_its_site_Å": 0.06, "largest_move_of_a_host_atom_Å": 0.38, "the_cell's_moment_μB": 0, "highest_filled_orbital": {"eV": 0.29, "percent_on_the_guest": 9}, "lowest_empty_orbital": {"eV": 3.75, "percent_on_the_guest": 1}}}}}, "structure": {"host": {"relaxed_in": "r²SCAN", "relaxed_by": "our DFT code", "cell": {"a": 3.078, "c": 10.077}, "sites": [["Si", "2a", 0, 0, 0], ["Si", "2b", "1/3", "2/3", 0.2501], ["C", "2a", 0, 0, 0.1874], ["C", "2b", "1/3", "2/3", 0.4381]], "starting_structure": "a calculated one from the Alexandria database"}, "defect_in_r²SCAN": {"supercell_vectors_Å": [[0.0, 0.0, 10.077], [9.233, 5.331, 0.0], [0.0, 10.662, 0.0]], "the_16_nearest_atoms_from_the_guest_by_charge_Å": {"+1": [["C", -1.88, 1.08, -0.53], ["C", -0.01, -2.17, -0.53], ["C", 1.9, 1.1, -0.54], ["C", -0.01, 0.0, 2.29], ["C", -0.01, 0.0, -2.84], ["Si", -1.63, 0.93, -2.36], ["Si", -0.01, -1.88, -2.37], ["Si", 1.61, 0.93, -2.39], ["Si", 3.16, -0.01, 0.23], ["Si", 1.57, 2.74, 0.23], ["Si", 1.57, -2.75, 0.22], ["Si", -1.6, 2.73, 0.22], ["Si", -1.59, -2.74, 0.22], ["Si", -3.17, 0.0, 0.22], ["Si", 1.52, -0.89, 2.76], ["Si", -0.02, 1.77, 2.76]], "0": [["C", -1.76, 1.21, -0.6], ["C", 0.16, -2.13, -0.6], ["C", 1.88, 1.09, -0.55], ["C", 0.13, 0.08, 2.27], ["C", 0.12, 0.07, -2.91], ["Si", 0.14, -1.79, -2.42], ["Si", -1.48, 1.02, -2.42], ["Si", -1.43, -2.67, 0.16], ["Si", -3.03, 0.1, 0.16], ["Si", 1.72, 1.0, -2.37], ["Si", -1.4, -0.81, 2.72], ["Si", 1.73, -2.67, 0.16], ["Si", -1.45, 2.83, 0.16], ["Si", 3.24, 0.1, 0.15], ["Si", 1.7, 2.76, 0.15], ["Si", 1.67, -0.8, 2.71]], "-1": [["C", 1.84, 1.06, -0.69], ["C", 0.01, -2.12, -0.69], ["C", -1.84, 1.07, -0.69], ["C", 0.0, 0.0, 2.26], ["C", 0.0, 0.0, -3.03], ["Si", -1.6, 0.93, -2.48], ["Si", 1.61, 0.93, -2.48], ["Si", 0.0, -1.85, -2.48], ["Si", -1.54, -2.73, 0.03], ["Si", -3.13, 0.03, 0.04], ["Si", 1.6, 2.7, 0.04], ["Si", 3.14, 0.03, 0.04], ["Si", -1.59, 2.7, 0.04], ["Si", 1.55, -2.73, 0.04], ["Si", -1.54, -0.89, 2.63], ["Si", 0.0, 1.78, 2.63]]}}}, "notes": {"on all the methods": ["Charges from +1 to −1 were calculated, in a supercell of 96 atoms whose images lie 10.1 Å apart. There, at one mean-value k-point, away from Γ, VASP relaxed 52 defect structures with PBEsol, and then, with r²SCAN, the best at each charge that the defect held. A relaxation stops, often at its first step in the second functional, once it is predicted to gain under 4 meV more in the first or 8 meV in the second (16 after its first step), and that gain is counted. One that runs out of steps may have up to 50 meV left. The size correction (after Kumagai and Oba) uses a static permittivity of 9.8 to 10.4 by axis. Of the structures in PBEsol, 28 began from random distortions on the reported site, at charges of +1, 0 and −1. Where PBEsol left other forms near the best there, the lowest few were relaxed in r²SCAN too. That stage found no clearly lower state that is counted. Each of two sites of Si had its own search through the charges. The numbers here are for the site Si1, on which the defect costs least in r²SCAN, to within 0.05 eV, at a charge of 0.", "The 4f electrons of Gd are held in the core, so any band edge, level or trapping that they would bring is left out.", "The levels on the other site are only for information, and are from r²SCAN's energies in the first supercell, counted from HSE06's valence-band top. On Si2 it costs 0.47 eV more in mid-gap, and has (+1/0) at 0.45 eV; (0/−1) at 1.14 eV, though not all of that is settled.", "Only the nearest neighbours are listed, so longer bonds may be left out.", "An element's sites are numbered in the order in which the structure lists them.", "Every value leaves out spin–orbit coupling, which in r²SCAN hardly changes the host's gap.", "The host was relaxed with its symmetry kept. On a coarser k-mesh that both codes took, VASP's gap with the supercell's PAW files differs from our DFT code's in HSE06 by +0.004 eV (+0.1%), and in DD-RSH-CAM by +0.027 eV (+0.8%).", "DD-RSH-CAM's share of exact exchange comes from the electronic permittivity in r²SCAN, and wasn't made self-consistent. Fitted to the screening in the random-phase approximation on r²SCAN's bands, its inverse range is 1.45 Å⁻¹.", "The search can still miss a lower structure. In 91 settled defects of a random sample, twelve further random starting structures at each charge that they held lowered the least energy at some Fermi level by over 0.1 eV in 11, in r²SCAN's first supercell. The median of those falls was 0.4 eV (17% of the gap), and the largest 1.9 eV. Counting unstable charges too, 27 of 424 states fell by over 0.1 eV. This record's values include no such further random structures.", "To scale any error here, 0.1 eV is 3.2% of this crystal's gap in HSE06. The tests and other runs of ours that the methods' notes cite mostly used earlier builds of the programs."], "on r²SCAN": ["At a charge of +1, HSE06's search found another spin lower, by up to 0.32 eV. That may not have been run or counted in r²SCAN, so its energy there may be too high, and a level wrong or missing.", "Aligned by the mean electrostatic potential, HSE06's valence-band top lies 0.48 eV below r²SCAN's, and its conduction-band bottom 0.05 eV above r²SCAN's, whose gap is 2.61 eV with the supercell's settings. Unless it is said below, a deep level stays put while those edges move, so its depth changes by that edge's shift.", "With r²SCAN, VASP also relaxed the states that are stable or nearly so in a larger supercell, of 184 atoms whose images lie 13.0 Å apart, and corrected them likewise. That changed their energies by −0.07 eV at +1, −0.06 eV at 0, −0.06 eV at 0 with the hole trapped, −0.07 eV at 0 with the hole trapped in another way and −0.13 eV at −1. The results include those changes, while the structures and the relaxation that follows a capture are the first cell's. Any other charge takes the change of the nearest one that was repeated without a trapped carrier. Counting from the valence-band top, the first cell alone gave (+1/0) at 0.50 eV; (0/−1) at 1.07 eV. A still larger cell might move the formation energy by up to as much again, either way.", "At a charge of −1, it has 4 C at 2.23 to 2.26 Å, where Si had 4 C at 1.88 Å. At a charge of 0, with one unpaired electron and 70% of the atoms' spin on one Gd and two C, it has 4 C at 2.22 to 2.27 Å, where Si had 4 C at 1.88 Å. At a charge of +1, with two unpaired electrons and 69% of the atoms' spin on one Gd and three C, it has 4 C at 2.23 to 2.29 Å, where Si had 4 C at 1.88 Å.", "Of that relaxation, 0.09 eV is the correction for the cell's size, mostly for the ions' polarisation beyond it. The motion and its forces are only those within the cell. By the forces that set off that motion, the phonons' mean energy is 66 meV, and so the Huang–Rhys factor is 6.0. That makes the band 0.38 eV wide at half its height in the cold, and 0.41 eV at 300 K. The two states' parabolas cross 1.9 eV up, which is the classical barrier to capture without light. Any error in HSE06's gap passes into these energies. Stiff modes rule the phonons' mean energy, so the Huang–Rhys factor is a lower bound. This isn't the light of a transition within Gd's own d or f shells, which wasn't calculated. In our tests of an earlier version of this method in GaN, emission peaks were 0.15 to 0.9 eV too low, or 4 to 26% of its gap.", "The supercell's shape and volume were held, and the strain around this Gd reaches its images, so the formation energies may be too high or too low.", "HSE06 often makes so wide a gap too narrow, by a few tenths of an eV or, in the widest, by over 2 eV, so levels may lie further from one edge or both than is given, and one just inside the true gap may be missed. The edges' error also passes into the formation energies of charged states, and of those with a shallow or localised carrier.", "The chemical potentials rest on energies at 0 K in r²SCAN, by our DFT code, of the elements, the host and any competing phases, each relaxed within its symmetry and searched for lower magnetic states in small cells. Those phases were picked from lists of known and predicted crystals by earlier calculations and learned potentials' estimates, so one may have been missed. Unmeasured cells that seem to be only the host with a little of the guest weren't counted.", "In our DFT code's runs too the 4f electrons of Gd were held in the core, which can put a potential that is counted from the metal some tenths of an eV off."], "on HSE06": ["Our DFT code then relaxed the perfect cell and five of the defect's structures in HSE06, on the same lattice. The perfect cell's atoms hardly moved. The valence-band top and the gap of 3.14 eV are HSE06's by our DFT code for the crystal's own cell, whose atoms were relaxed likewise, but on a k-mesh and with its symmetry kept. That hardly changed the gap.", "At each structure's end our DFT code searched for a lower electronic state, with the net spin free. The atoms were held in that search, so it can miss a state that is lower only once they have moved. At a charge of +1 the state that counts is that search's, with opposed moments and no net spin, and lies 0.32 eV below the state with no net spin from which the search began, which is part of its gain on relaxing.", "With r²SCAN, VASP also relaxed the states that are stable or nearly so in a larger supercell, of 184 atoms whose images lie 13.0 Å apart, and corrected them likewise. That changed their energies by −0.07 eV at +1, −0.06 eV at 0 and −0.13 eV at −1. HSE06 wasn't run in that cell, and its energies at those charges are given the same changes. Any other charge takes the change of the nearest one that was repeated without a trapped carrier. Where its own hole is spread and not trapped, that state takes the change of the one without it.", "Counting from the valence-band top, the study from r²SCAN's energies, in the same gap, has (+1/0) at 0.51 eV; (0/−1) at 1.00 eV.", "At a charge of −1, it has 4 C at 2.23 to 2.27 Å, where Si had 4 C at 1.88 Å. At a charge of 0, with one unpaired electron and 47% of the atoms' spin on one C, it has 4 C at 2.23 to 2.27 Å, where Si had 4 C at 1.88 Å. At a charge of +1, it has 4 C at 2.24 to 2.28 Å, where Si had 4 C at 1.88 Å.", "The defect's own relaxation in HSE06 gained 0.34 eV at +1, 0.01 eV at 0 and 0.00 eV at −1.", "Of that relaxation, 0.09 eV is the correction for the cell's size, mostly for the ions' polarisation beyond it. The motion and its forces are only those within the cell. By the forces that set off that motion, the phonons' mean energy is 77 meV, and so the Huang–Rhys factor is 6.6. That makes the band 0.47 eV wide at half its height in the cold, and 0.49 eV at 300 K. The two states' parabolas cross 1.6 eV up, which is the classical barrier to capture without light. Any error in HSE06's gap passes into these energies. Stiff modes rule the phonons' mean energy, so the Huang–Rhys factor is a lower bound. This isn't the light of a transition within Gd's own d or f shells, which wasn't calculated. This hybrid's light, as it's calculated here, wasn't checked against measurement.", "HSE06 often makes so wide a gap too narrow, by a few tenths of an eV or, in the widest, by over 2 eV, so levels may lie further from one edge or both than is given, and one just inside the true gap may be missed.", "The search can miss holes that are trapped on separate anions, and the hybrid was given a further start for them only where its notes say so, on one choice of atoms. So a state with several holes may lie lower than any here, by some tenths of an eV or more, which would move or add levels on the valence band's side.", "This Gd has no valence electron left to give once the defect's charge is −1, so at +1 the further holes are on the host's atoms."], "on DD-RSH-CAM": ["Our DFT code then relaxed the perfect cell and five of the defect's structures in DD-RSH-CAM, on the same lattice. The perfect cell's atoms hardly moved. The valence-band top and the gap of 3.34 eV are DD-RSH-CAM's by our DFT code for the crystal's own cell, whose atoms were relaxed likewise, but on a k-mesh and with its symmetry kept. That hardly changed the gap. DD-RSH-CAM's share of exact exchange falls from 100% at short range to 15% at long range, which is the inverse of the crystal's electronic permittivity, and is half way between at 0.3 Å.", "At each structure's end our DFT code searched for a lower electronic state, with the net spin free. The atoms were held in that search, so it can miss a state that is lower only once they have moved. At a charge of +1 the state that counts is that search's, with opposed moments and no net spin, and lies 0.34 eV below the state with no net spin from which the search began, which is part of its gain on relaxing.", "With r²SCAN, VASP also relaxed the states that are stable or nearly so in a larger supercell, of 184 atoms whose images lie 13.0 Å apart, and corrected them likewise. That changed their energies by −0.07 eV at +1, −0.06 eV at 0 and −0.13 eV at −1. DD-RSH-CAM wasn't run in that cell, and its energies at those charges are given the same changes. Any other charge takes the change of the nearest one that was repeated without a trapped carrier. Where its own hole is spread and not trapped, that state takes the change of the one without it.", "As the Fermi level rises through the gap, the defect's charge goes from +1 to 0, then −1. (+1/0) lies 0.47 eV above the valence-band top and 2.87 eV below the conduction-band bottom. (0/−1) lies 0.99 eV above the valence-band top and 2.35 eV below the conduction-band bottom.", "Counting from the valence-band top, the study from r²SCAN's energies, in HSE06's gap of 3.1 eV, has (+1/0) at 0.51 eV; (0/−1) at 1.00 eV.", "At a charge of −1, it has 4 C at 2.24 to 2.27 Å, where Si had 4 C at 1.88 Å. At a charge of 0, with one unpaired electron and 47% of the atoms' spin on one C, it has 4 C at 2.23 to 2.26 Å, where Si had 4 C at 1.88 Å. At a charge of +1, it has 4 C at 2.25 to 2.28 Å, where Si had 4 C at 1.88 Å.", "The defect's own relaxation in DD-RSH-CAM gained 0.36 eV at +1, 0.08 eV at 0 and 0.00 eV at −1.", "At a charge of 0 the defect can capture an electron from the conduction-band bottom, which frees 2.35 eV. The atoms then move, by 2.0 amu^½ Å in mass-weighted distance, and give 0.50 eV to phonons, so the emission peaks at 1.85 eV. Of that relaxation, 0.09 eV is the correction for the cell's size, mostly for the ions' polarisation beyond it. The motion and its forces are only those within the cell. By the forces that set off that motion, the phonons' mean energy is 74 meV, and so the Huang–Rhys factor is 6.7. That makes the band 0.45 eV wide at half its height in the cold, and 0.48 eV at 300 K. The two states' parabolas cross 1.7 eV up, which is the classical barrier to capture without light. Any error in DD-RSH-CAM's gap passes into these energies. Stiff modes rule the phonons' mean energy, so the Huang–Rhys factor is a lower bound. This isn't the light of a transition within Gd's own d or f shells, which wasn't calculated. This hybrid's light, as it's calculated here, wasn't checked against measurement.", "The search can miss holes that are trapped on separate anions, and the hybrid was given a further start for them only where its notes say so, on one choice of atoms. So a state with several holes may lie lower than any here, by some tenths of an eV or more, which would move or add levels on the valence band's side.", "This Gd has no valence electron left to give once the defect's charge is −1, so at +1 the further holes are on the host's atoms."]}, "run_times": ["HSE06 single point, with a search for lower states, in our DFT code, 2 runs (96 atoms): 13 to 14 s each on one H200.", "HSE06 relaxation, with a search for lower states, in our DFT code, 6 runs (96 atoms): 9 to 30 s each on one H200.", "HSE06 band edges of the host in our DFT code, 2 runs (8 atoms): 6 to 12 s each on 16 vCPUs (AMD EPYC, Intel Xeon).", "HSE06 relaxation of the host's own cell in our DFT code (8 atoms): 11 s on 8 vCPUs (AMD EPYC).", "DD-RSH-CAM single point, with a search for lower states, in our DFT code, 2 runs (96 atoms): 10 to 16 s each on one H200.", "DD-RSH-CAM relaxation, with a search for lower states, in our DFT code, 6 runs (96 atoms): 17 to 36 s each on one H200.", "DD-RSH-CAM band edges of the host in our DFT code, 2 runs (8 atoms): 9 to 13 s each on 16 vCPUs (AMD EPYC).", "DD-RSH-CAM relaxation of the host's own cell in our DFT code (8 atoms): 19 s on 8 vCPUs (AMD EPYC).", "HSE06 single point of a reference in our DFT code, 2 runs (2 atoms): 9 to 19 s each on 8 vCPUs (AMD EPYC).", "r²SCAN single point, with a search for lower states, in our DFT code, 4 runs (96 atoms): 34 to 279 s each on 8 vCPUs (AMD EPYC, Intel Xeon).", "r²SCAN single point of a reference in our DFT code, 2 runs (2 atoms): 3 to 4 s each on 8 vCPUs (AMD EPYC).", "G₀W₀ of the host in our DFT code (8 atoms): 16 s on 16 vCPUs (AMD EPYC).", "G₀W₀ of a doped supercell in our DFT code (96 atoms): 37 s on 16 vCPUs (AMD EPYC)."]}